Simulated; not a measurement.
{"formula": "ScCu4Sn", "space_group": "F-43m", "property": "plasma frequency and Fermi velocity", "method": {"name": "r²SCAN", "program": "The DFT code and BoltzTraP2 26.3.1", "known_error": "In our tests on 28 metals, its plasma frequencies missed the measured ones by 13% in the median and were mostly too high, most of all in the magnets Fe and FeSn, at 1.7 and 2.6 times the measured."}, "notes": ["BoltzTraP2 interpolated the bands from 220 irreducible k-points. The sums over the Fermi surface are at 300 K, without spin–orbit coupling. The plasma frequency is Drude's, unscreened. All electrons are taken to have one mean free path λ, which isn't calculated. Correlations that make electrons heavier are left out."], "values": {"plasma_frequency_eV": 4.08, "rms_fermi_velocity_1e5_m_per_s": 3.81, "resistivity_times_mean_free_path_1e-16_ohm_m2": 12.3}, "structure": {"cell": {"a": 7.041}, "sites": [["Sc", "4a", 0, 0, 0], ["Cu", "16e", 0.6255, 0.6255, 0.6255], ["Sn", "4c", 0.25, 0.25, 0.25]], "relaxed_in": "r²SCAN", "starting_structure": "a calculated one from the Materials Project"}, "ground_state": {"method": "r²SCAN", "program": "dft", "energy_above_hull_meV_per_atom": 98, "magnetic_order": "none"}, "run_times": {"this_property": ["r²SCAN single point with band energies, 5 runs (6 atoms, 8×8×8 k-mesh): from 11 s (bands at 45 k-points) to 30 s (bands at 320 k-points) on 4 vCPUs (AMD EPYC), summing to 1.7 min.", "BoltzTraP2, band interpolation and Boltzmann transport, 3 runs (6 atoms, 3 bands): from 5 s (220 irreducible k-points) to 6 s (84 irreducible k-points) on 4 vCPUs (AMD EPYC), summing to 17 s.", "Together these used 7.9 vCPU-minutes."]}}